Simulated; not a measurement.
{"film": "amorphous In–Ga–Zn oxide (In:Ga:Zn = 3:1:1)", "defect": "an oxygen vacancy", "method": "Plane-wave PAW DFT in VASP 6.6.1, with the potentials In_d, Ga_d_GW, Zn, O and H, at 450 eV, in a periodic amorphous cell of about 72 metal atoms, made self-consistent at the one k-point (¼, ¼, ¼). Each run begins with a rough one in PBEsol, which in a charged cell gives a BRMIX warning, as it starts from neutral atoms. Every run is a single point at a structure that r²SCAN relaxed in our DFT code, in a cell that a learned potential had quenched. A defect's structure is a minimum from a search about one site. It needn't be the lowest there, nor its charge the stable one. The cell has one defect for about 100 O, and a uniform background cancels any charge. Its O are matched to the perfect film's by the least movement, which also names any vacant site, and a distance from the defect is from the nearest of that site and its H. r²SCAN and LAK are meta-GGAs, and HSE06 is a screened hybrid. A quadrupole coupling, as NMR sees it, is C_Q = eQV_zz/h, where V_zz is the largest principal value in size of the electric field gradient at the nucleus, with the atoms at rest and no spin. η is that tensor's asymmetry, from 0 to 1, and near 1 the sign of C_Q means little. Q is 2.85783 for ²H, −25.58 for ¹⁷O, 772 for ¹¹⁵In, 107 for ⁷¹Ga and 122 for ⁶⁷Zn, in mb (Pyykkö, Mol. Phys. 116, 1328, 2018), the last good to 8%. The cores are frozen, so their polarisation is left out. The atoms described are any H, any hydroxyl's O, the nearest metal to any H on metal and, where electrons are trapped, the nearby metal or pair of metals whose spheres gain most s electrons in r²SCAN. Beside an H, those must also match the metals that hold the electrons in our DFT code. If that leaves no O or no metal, the most changed one is added, which is that within 4 Å whose 1s level the defect moves most, up or down. In, Ga and Zn count as bonded to O within 2.65, 2.35 and 2.5 Å, and to H within 2.45, 2.2 and 2.25, and H to O within 1.3.", "film's_making": "The film is modelled by 8 cubic, periodic and stoichiometric cells of 168 atoms, with no surface and no hydrogen of their own. A learned potential cooled each from a melt, at 10 K/ps from 1,900 to 700 K, at no pressure. r²SCAN relaxed the cells to zero pressure, though a cube keeps a shear stress of about 1 GPa, and aged them: it put a vacancy (neutral, and +2) or a proton at each O, or a hydride beside each metal atom, relaxed, undid that and relaxed again, and kept any form that was over 0.04 eV lower with no O–O or metal–metal bond. A wider search can still find lower ones. A sputtered or ALD film isn't made so, and its structure may differ.", "known_errors": "Against PySCF's r²SCAN with all electrons in 11 small molecules, the gradients at In, Ga and Zn were on average 10 to 12% too small with the usual potentials, and 2 to 4% with semicore ones, which free the next s and p shells. With either they were about 4% too small at O, and 3% too large at H. In four cells of amorphous InGaZnO₄, semicore potentials raised In's by 10%, Ga's by 9% and Zn's by 4%. No value here is corrected for that. In five defects' cells with the usual potentials, a cutoff of 600 eV or four k-points moved an element's in r²SCAN by under 1% on average. No larger cell was tried, and no second code has repeated a film.", "lab_check": "Against seven measured couplings of Zn, Ga and O in crystalline oxides and hydroxides, r²SCAN's median miss was 20%, which misses our bar of 15%, LAK's 20% and HSE06's 18%. r²SCAN's were 20 to 26% too small at three Ga, 43% at the one Zn, and up to 17% too large at three O. With semicore potentials, which we tried afterwards, its median miss was 18%. We found none at In or H, or in a film.", "series": "Quadrupole couplings: oxygen vacancies in amorphous In–Ga–Zn oxide (In:Ga:Zn = 3:1:1)", "cell": {"name": "cell 1, site 127, from a later search", "atoms_with_no_defect": "In42 Ga14 Zn14 O98", "side_Å": 13.01, "film's_density_g/cm³": 6.27}, "charge": "0", "metals_about_the_vacant_site_in_the_perfect_film": "InGa2", "atoms_within_4_Å_of_the_defect_or_described_below,_by_their_numbers_in_this_cell,_xyz_in_Å": "the vacant site: 0.00 0.00 0.00; In 5: -0.41 -1.47 0.01; Ga 46: 1.56 0.30 0.04; O 127: 0.81 2.06 -0.80; Ga 51: -0.67 1.52 -1.78; O 120: -2.21 1.15 -0.89; Zn 60: -2.30 0.85 1.03; O 148: -2.36 -1.11 0.80; O 160: -0.02 0.17 -2.83; O 115: -0.91 1.88 1.94; O 126: 1.97 1.41 1.53; O 139: 2.45 -1.61 0.72; O 90: 2.78 0.05 -1.39; O 81: -1.56 -2.12 -1.71; In 15: 0.50 3.19 1.03; In 13: 0.49 1.09 3.27; In 16: -3.24 -0.70 -1.20; O 163: 0.03 -3.56 0.17; O 94: 1.55 -0.72 3.57; In 17: 1.98 0.16 -3.44", "nuclei": [{"nucleus": "¹⁷O of atom 127", "is": "the most changed O within 4 Å", "neighbours_(and_how_many_O_each_metal_has)": "Ga at 1.86 Å (4 O), Ga at 2.09 Å (4 O), In at 2.17 Å (6 O), In at 2.33 Å (6 O)", "from_the_defect_Å": 2.36, "in_the_perfect_film": "Ga at 1.91 Å (5 O), Ga at 2.08 Å (5 O), In at 2.18 Å (6 O), In at 2.19 Å (6 O)", "moved_from_there_Å": 0.18, "in_the_perfect_film_in_r²SCAN": {"C_Q_MHz": -2.25, "η": 0.57}, "C_Q_MHz": {"r²SCAN": -2.16, "LAK": -2.09, "HSE06": -2.26}, "η": {"r²SCAN": 0.51, "LAK": 0.5, "HSE06": 0.46}}, {"nucleus": "¹¹⁵In of atom 5", "is": "a metal with a share of the trapped electrons", "neighbours": "O at 2.14, 2.14 and 2.17 Å; nearest metal Ga at 2.65 Å", "from_the_defect_Å": 1.52, "in_the_perfect_film": "O at 2.02, 2.07, 2.08, 2.21 and 2.24 Å; nearest metal In at 3.16 Å", "moved_from_there_Å": 0.6, "s_electrons_gained_in_r²SCAN": 0.16, "in_the_perfect_film_in_r²SCAN": {"C_Q_MHz": -268, "η": 0.27}, "C_Q_MHz": {"r²SCAN": -366, "LAK": -381, "HSE06": -390}, "η": {"r²SCAN": 0.72, "LAK": 0.68, "HSE06": 0.71}}, {"nucleus": "⁷¹Ga of atom 46", "is": "a metal with a share of the trapped electrons", "neighbours": "O at 1.90, 1.91, 2.09 and 2.21 Å; nearest metal In at 2.65 Å", "from_the_defect_Å": 1.59, "in_the_perfect_film": "O at 1.82, 1.88, 1.89, 2.08 and 2.12 Å; nearest metal Ga at 2.95 Å", "moved_from_there_Å": 0.26, "s_electrons_gained_in_r²SCAN": 0.07, "in_the_perfect_film_in_r²SCAN": {"C_Q_MHz": 21.5, "η": 0.31}, "C_Q_MHz": {"r²SCAN": 19.5, "LAK": 20.7, "HSE06": 20.2}, "η": {"r²SCAN": 0.21, "LAK": 0.12, "HSE06": 0.21}}], "other_atoms_within_4_Å": {"columns": "the atom (and its neighbours), its distance from the defect in Å, C_Q in MHz in the perfect film in r²SCAN, the same here in r²SCAN, LAK and HSE06, and η here in r²SCAN", "rows": ["Ga 51 (4 O, was 5 O) 2.44 -15.0 -10.3 -10.3 -10.8 0.41", "O 120 (InGaZn) 2.64 3.30 -3.66 -3.44 -3.82 0.96", "Zn 60 (4 O) 2.66 -14.6 -15.2 -15.4 -15.8 0.78", "O 148 (In2GaZn) 2.73 -1.61 -2.12 -1.93 -2.20 0.76", "O 160 (In2Ga) 2.83 4.81 4.32 4.01 4.58 0.71", "O 115 (In2Zn2) 2.85 3.03 2.81 2.68 2.94 0.85", "O 126 (In2GaZn) 2.87 -3.45 3.33 3.19 3.40 0.68", "O 139 (In2Ga2) 3.02 2.04 3.16 3.02 3.33 0.50", "O 90 (In3Ga) 3.11 3.36 3.66 3.47 3.85 0.54", "O 81 (In4) 3.14 2.45 1.41 1.31 1.55 0.80", "In 15 (6 O) 3.39 158 160 159 169 0.41", "In 13 (5 O) 3.48 -234 -234 -232 -249 0.63", "In 16 (6 O) 3.53 -223 -234 -231 -246 0.60", "O 163 (In4) 3.56 -1.79 1.35 1.29 1.40 0.38", "O 94 (In2GaZn) 3.96 -3.08 2.78 2.67 -2.89 0.96", "In 17 (6 O) 3.97 102 99 98 106 0.35"]}, "run_times": ["r²SCAN ground state, with core levels and field gradients, in VASP, 2 runs (167 to 168 atoms): 529 to 699 s each on 16 vCPUs (Intel Xeon).", "LAK ground state, with core levels and field gradients, in VASP (167 atoms): 1,040 s on 16 vCPUs (AMD EPYC).", "HSE06 ground state, with core levels and field gradients, in VASP (167 atoms): 2,701 s on 16 vCPUs (AMD EPYC)."]}